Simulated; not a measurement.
{"formula": "Ag7PbF12", "space_group": "Cm", "property": "band gap", "method": {"name": "HSE06, without phonons or spin–orbit coupling", "program": "dft", "known_error": "In our tests HSE06 and r²SCAN disagreed on which magnets are half-metals, as on Co₂MnSi and Co₂FeSi, and we have no test of one spin's gap against measurement."}, "notes": ["HSE06 exaggerates a metal's splitting of the spins, and can make a half-metal of one that really has no such gap, or no moments.", "The calculation keeps the crystal's symmetry, so it could miss a gap that needs orbitals or charges to order, or atoms to pair.", "The remaining notes are on the crystal's structure and ground state.", "Without a U, r²SCAN can turn an insulating oxide or halide with moments into a metal.", "r²SCAN can give a metal moments that are too large, or that the real one lacks, and can choose the wrong order."], "structure": {"cell": {"a": 12.115, "b": 8.241, "c": 8.548, "beta": 134.16}, "sites": [["Ag", "2a", 0, 0, 0], ["Ag", "2a", 0.0132, 0, 0.5522], ["Ag", "2a", 0.4539, 0, 0.9257], ["Ag", "4b", 0.2604, 0.2515, 0.4846], ["Ag", "4b", 0.2814, 0.2337, 0.0188], ["Pb", "2a", 0.5365, 0, 0.5688], ["F", "2a", 0.1695, 0, 0.9655], ["F", "2a", 0.2469, 0, 0.3863], ["F", "2a", 0.786, 0, 0.9522], ["F", "2a", 0.7888, 0, 0.6019], ["F", "4b", 0.0064, 0.3264, 0.7599], ["F", "4b", 0.0319, 0.2961, 0.172], ["F", "4b", 0.21, 0.2026, 0.7115], ["F", "4b", 0.3762, 0.2716, 0.3363]], "relaxed_in": "r²SCAN", "starting_structure": "a calculated one from the Alexandria database"}, "values": {"band_gap_eV": 0.0, "gap_of_one_spin_eV": 3.73, "sizes_of_the_largest_moments_within_atomic_spheres_μB": {"Ag": 0.55, "F": 0.12}}, "ground_state": {"method": "r²SCAN", "program": "dft", "energy_above_hull_meV_per_atom": 34, "band_gap_eV": 0.0, "band_gap_with_spin_orbit_eV": 0.0, "magnetic_order": "ferromagnetic"}, "notes_on_the_results": {"notes": ["It is a half-metal in HSE06: the majority spin has a gap of 3.73 eV, with the Fermi level about 1.0 eV above the gap's lower edge.", "In r²SCAN it is a half-metal too.", "The remaining notes are on the crystal's structure and ground state.", "The crystal's relaxation began in space group Im-3 with 20 atoms in the primitive cell, and didn't keep that symmetry.", "The ground state's Fermi level lies about 0.7 eV below a gap of about 1.5 eV, with 3 holes between them for every 20 atoms."]}, "run_times": {"this_property": ["HSE06 single point with band energies (20 atoms, 60 k-points, bands at 10 k-points, spin-polarised): 2.5 min on 16 vCPUs (Intel Xeon).", "HSE06 single point with band energies (20 atoms, 60 k-points, bands at 10 k-points, spin-polarised): 6.7 min on 32 vCPUs (AMD EPYC).", "PBEsol+U single point, 2 runs (20 atoms, 2×2×2 k-mesh, spin-polarised): 9 to 13 s each on 4 vCPUs (AMD EPYC).", "PBEsol+U search for the lowest filling of the orbitals (20 atoms, 2×2×2 k-mesh, spin-polarised, light settings): 2.3 min on 4 vCPUs (AMD EPYC).", "Together these used 4.4 vCPU-hours."]}}